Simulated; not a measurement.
{"formula": "DyAgSb2", "space_group": "P4/nmm", "property": "orbital make-up of the electronic states", "method": {"name": "r²SCAN, with Löwdin's projections of the states", "program": "our DFT code", "known_error": "In our tests on 61 crystals, our DFT code and VASP agreed within 0.05 eV on a centre and 1 point on a share nine times in ten, but another choice of orbitals often changes a share by 10 to 60% of itself, and typically moves a centre by 0.1 eV, or by 0.3 for an early metal's d and 0.7 for a metal's p."}, "notes": ["Our DFT code projects the states on free atoms' orbitals, made orthogonal by Löwdin's method, and our own script averages over energy, so counts and shares are approximate.", "A shell's centre is the mean energy of the middle 80% of its filled states, over all its element's atoms, and its marks are the means around their 10% and 90% points. Its count includes its share of the bonds, so a formally empty shell has one too.", "Energies are from the Fermi level, and states are counted down to −12 eV, or −17 for Dy 5d, Sb 5s and Sb 5p. A shell may have gaps between its marks, so its centre is a mean and needn't be a level. Weight in a distant band can pull a mark far out, and the centre too.", "Densities of states are of both spins, and are converged to about 5%, except beside narrow peaks and in dips. Those at the Fermi level are averaged over about 0.1 eV, so beside a steep edge they take in its tail.", "The rest of the states lies in shells that aren't named, such as most elements' outer s, or in no orbital, as between the atoms. Most metals' empty p shells aren't projected on, so their neighbours' counts and shares take in part of that weight.", "The d shell of Dy is wide enough to take in part of the neighbours' states, so its weight in the filled states and at the Fermi level can be too high.", "These states are calculated without spin–orbit coupling, which would split Sb 5p.", "The remaining notes are on the crystal's structure and ground state.", "Dy is calculated as trivalent, with its 4f electrons held in the core, so their moment and levels are left out. Its PAW file is pslibrary's, regenerated with an added f projector that was set by agreement with VASP.", "The ground state's values with spin–orbit coupling are our DFT code's without it, plus the changes that VASP finds in r²SCAN, since our DFT code can't add it with our PAW files that hold 4f electrons in the core."], "values": {"filled_shells": {"Dy 5d": {"electrons_per_atom": 2.2, "centre_eV": -2.63, "lower_mark_eV": null, "upper_mark_eV": -0.6}, "Ag 4d": {"electrons_per_atom": 9.8, "centre_eV": -4.86, "lower_mark_eV": -5.7, "upper_mark_eV": -3.5}, "Sb 5s": {"electrons_per_atom": 1.6, "centre_eV": -9.4, "lower_mark_eV": -11.3, "upper_mark_eV": -4.6}, "Sb 5p": {"electrons_per_atom": 3.6, "centre_eV": -2.86, "lower_mark_eV": -6.1, "upper_mark_eV": -0.7}}, "states_at_the_fermi_level_per_eV_per_atom": 0.28, "mean_states_per_eV_per_atom_in_ranges_from_the_fermi_level": {"−1.5 to 0 eV": 0.51, "−0.3 to 0 eV": 0.33, "0 to 0.3 eV": 0.19, "0 to 1.5 eV": 0.19}, "shares_at_the_fermi_level_percent": {"Sb 5p": 66, "Dy 5d": 19, "Ag 4d": 5, "Sb 5s": 5, "the rest": 5}, "states_at_the_fermi_level_per_eV_per_atom_of_its_element": {"Dy 5d": 0.22, "Ag 4d": 0.058, "Sb 5s": 0.027, "Sb 5p": 0.37}}, "structure": {"origin_choice": 2, "cell": {"a": 4.283, "c": 10.641}, "sites": [["Dy", "2c", 0.25, 0.25, 0.2675], ["Ag", "2a", 0.75, 0.25, 0], ["Sb", "2b", 0.75, 0.25, 0.5], ["Sb", "2c", 0.25, 0.25, 0.8185]], "relaxed_in": "r²SCAN", "starting_structure": "a measured one from the Crystallography Open Database"}, "ground_state": {"method": "r²SCAN", "program": "our DFT code", "energy_above_hull_meV_per_atom": 0, "magnetic_order_without_4f_moments": "none"}, "notes_on_the_results": {"notes": ["Part of Dy 5d lies far down, among the s bands, which pull its lower mark down to −8.2 eV, so that isn't given as a value.", "Within 1.5 eV of the Fermi level the density of states, per eV and atom and averaged over about 0.1 eV, is highest (0.73) at −1.35 eV. Within 1.5 eV of the Fermi level it is lowest (0.12) at +0.55 eV."]}, "run_times": {"this_property": ["Our DFT code, r²SCAN single point with density of states (8 atoms, 256 k-points, 1,575-point k-mesh for the density of states): 16 s on 16 vCPUs (AMD EPYC)."]}}